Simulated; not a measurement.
{"formula": "NpRh2Ge2", "space_group": "I4/mmm", "property": "plasma frequency and Fermi velocity", "method": {"name": "r²SCAN", "program": "The DFT code and BoltzTraP2 26.3.1", "known_error": "In our tests on 28 metals, its plasma frequencies missed the measured ones by 13% in the median and were mostly too high, most of all in the magnets Fe and FeSn, at 1.7 and 2.6 times the measured."}, "notes": ["BoltzTraP2 interpolated the bands from 614 irreducible k-points. The sums over the Fermi surface are at 300 K, without spin–orbit coupling. The plasma frequency is Drude's, unscreened. All electrons are taken to have one mean free path λ, which isn't calculated. Correlations that make electrons heavier are left out.", "In reality an actinide's 5f bands are much changed by spin–orbit coupling and by correlation, which are left out, so these figures are only a rough guide wherever those bands reach the Fermi level.", "These are the figures of the magnetic order that is given, and can change much with that order.", "The remaining notes are on the crystal's structure and ground state.", "A partly filled 5f shell has several states in r²SCAN, and a calculation can end in one that is up to 0.1 eV per atom above the lowest, with another gap and another ranking of the magnetic orders. In our tests, r²SCAN's volumes for metals with moments on uranium, plutonium or americium ran from 6% too small to 15% too large.", "The ground state's moments on neptunium are the spins alone, without the orbital moments that spin–orbit coupling brings. The real moments on neptunium, and their order, may be quite different, and in many such metals they vanish.", "DFT can miss strong correlation in the 5f bands of neptunium, so the real states at the Fermi level may be quite different.", "r²SCAN can give a metal moments that are too large, or that the real one lacks, and can choose the wrong order."], "caution": "The crystal's structure or ground state is in some doubt; see the notes after the results.", "structure": {"cell": {"a": 4.133, "c": 10.483}, "sites": [["Np", "2a", 0, 0, 0], ["Rh", "4d", 0, 0.5, 0.25], ["Ge", "4e", 0, 0, 0.3762]], "relaxed_in": "r²SCAN", "starting_structure": "a calculated one from the Materials Project"}, "values": {"plasma_frequency_eV": 3.72, "rms_fermi_velocity_1e5_m_per_s": 4.66, "resistivity_times_mean_free_path_1e-16_ohm_m2": 17.8, "lowest_plasma_frequency_eV": 3.05, "highest_plasma_frequency_eV": 4.78, "resistivity_times_mean_free_path_along_best_axis_1e-16_ohm_m2": 11.4, "resistivity_times_mean_free_path_along_worst_axis_1e-16_ohm_m2": 24.8, "spin_polarisation_of_current_percent": -18}, "ground_state": {"method": "r²SCAN", "program": "dft", "energy_above_hull_meV_per_atom": 0, "magnetic_order": "ferromagnetic", "kind_of_order_is_decided_in_this_method": false}, "notes_on_the_results": {"notes": ["The plasma frequency is 3.05 eV in the ab plane and 4.78 along c, with a root mean square of 3.72.", "The resistivity times λ is 24.8 × 10⁻¹⁶ Ω m² in the ab plane and 11.4 along c, with a harmonic mean of 17.8.", "The mean plasma frequency is 2.39 eV for the majority spin and 2.85 eV for the minority spin, which add in squares. In these sums the two spins have 0.25 and 0.19 states per eV and atom, with root-mean-square velocities of 3.97 and 5.43 × 10⁵ m/s. With one relaxation time, the current's spin polarisation is 18%, in favour of the minority spin.", "The remaining notes are on the crystal's structure and ground state.", "The magnetic order is undecided, since an order that lay near or below parallel spins in rougher runs has no final run on this structure."]}, "run_times": {"this_property": ["r²SCAN single point with band energies, 3 runs (5 atoms, 960 k-points, spin-polarised): from 4.4 min (bands at 213 k-points) to 4.8 min (bands at 614 k-points) on 16 vCPUs (AMD EPYC), summing to 14 min.", "BoltzTraP2, band interpolation and Boltzmann transport, 2 runs (5 atoms, 11 bands): 9 s (213 irreducible k-points) and 11 s (614 irreducible k-points) on 4 vCPUs (AMD EPYC).", "Together these used 3.6 vCPU-hours."]}}